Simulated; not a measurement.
{"property": "migration barrier of a dopant or an impurity", "host": "InP", "host_structure": "zinc-blende", "guest": "Mo", "defect": "interstitial Mo", "charge": 1, "unpaired_electrons": 5, "choice_of_charge": "A rough first look in r²SCAN tried the charges +4, +3, +2, +1 and 0. This one was taken as the lowest of those over part of the gap. It needn't be the stable one at a given Fermi level.", "definition": "The highest point of the lowest path that was found on which the guest can travel without end in at least one direction, counted from the defect's lowest form (a form is a relaxed local minimum), at a fixed charge and spin. As for diffusion in equilibrium, the path needn't pass through that form, though a guest that starts there has to get out of it first. The guest may take a host atom's site while that atom stays beside it (within 3.3 Å for the lowest form, unless the path has a lower one, and about 4.7 Å on the way, or 0.3 Å more in the larger cell). It leaves out the energy to form the defect, and any trapping at others.", "method": "Plane-wave PAW DFT in our DFT code, on the host's r²SCAN lattice, with the supercell fixed and all atoms free. Forms were relaxed from many starts and joined by climbing-image elastic bands, in r²SCAN at 420 eV, in 64 sites with 2×2×2 k-points. The search then went on from its low forms and hops in 216 sites with one mean-value k-point. In all it took 161 relaxations and 84 bands in r²SCAN. r²SCAN's barrier is from single points on the deciding structures, at 520 eV with 2×2×2 k-points. HSE06's adds to each of those the change from r²SCAN to HSE06 in the 64-site cell, where both relaxed the forms and the bands. HSE06 had no search of its own. The number of unpaired electrons was held, and a path on which it changes could be lower. A charged cell has a uniform background, and no correction, which would nearly cancel in a barrier. There is no zero-point, thermal, spin–orbit or added dispersion term.", "known_errors": "Against measured barriers of interstitials, r²SCAN missed 13 in covalent semiconductors, mostly silicon, by 0.11 eV on average (at worst 0.75 too low); 5 of H, Li and He in TiO₂, SnO₂ and In₂O₃ by 0.42 eV on average (at worst 1.15 too low); and 10 loosely measured ones, most in nitrides, by 0.43 eV on average (at worst 1.15 too low). HSE06 did about as well. None was of a halogen or in HfO₂, ZrO₂ or Al₂O₃, and a measured barrier can include trapping or be along a harder direction. The search can miss a lower form or path. A second one, with other random starts and twice the effort, moved 3 of 97 barriers by over 0.1 eV. VASP, on the same structures, came within 0.02 eV of 18 r²SCAN barriers of closed-shell defects in hosts with a gap, on average, and 0.11 at worst.", "doubts": ["Some of these results are doubtful; see the notes after them."], "migration_barrier_eV": {"r2SCAN": 1.0, "HSE06": 1.02}, "r2SCAN_barrier_is_for_travel": "in all three dimensions", "directions": {"about": "These are r²SCAN's as relaxed, and those by extent count from form A. Directions and planes are in the conventional cell, and stand for their equivalents, which together may span more dimensions than one path does. All but the lowest had a lighter search, and so are upper bounds.", "r2SCAN_barriers_by_extent_of_travel_eV": {"in all three dimensions": 0.99}}, "path": {"about": "Structures and energies here are r²SCAN's as relaxed, before the final single points, and energies count from form A. A letter stands for all of a form's copies by symmetry, and a hop may be taken either way. Up to five of the lowest forms are listed, with those on the path. Other atoms than those named may lie well off their sites.", "forms": {"A": {"r2SCAN_energy_eV": 0.0, "is": "Mo between the sites. Nearest to the guest are 4 P at 2.57 to 2.59 Å and 6 In at 3.04 to 3.08 Å."}}, "hops": [{"hop": 1, "between": ["A", "A"], "largest_moves": "Mo by 4.2 Å", "r2SCAN_energies_along_it_eV": [0.0, 0.21, 0.55, 0.77, 0.85, 0.96, 0.99, 0.77, 0.55, 0.22, 0.0], "is_the_highest": true}], "a_sequence_of_hops_that_repeats": [1], "at_the_highest_saddle": "Nearest to the guest are 3 P at 2.63 to 2.69 Å, 4 In at 2.69 to 2.91 Å and 3 P at 3.17 to 3.26 Å."}, "other_spins_with_energies_over_this_lowest_form": [{"unpaired_electrons": 1, "lowest_form_eV": {"r2SCAN_in_the_smaller_cell": 0.59}, "top_of_its_path_eV": {"r2SCAN_in_the_smaller_cell": 1.43}}, {"unpaired_electrons": 3, "lowest_form_eV": {"r2SCAN_in_the_smaller_cell": 0.41}, "top_of_its_path_eV": {"r2SCAN_in_the_smaller_cell": 1.08}}], "r2SCAN_as_relaxed_by_sites_in_the_supercell_eV": {"64": 1.0, "216": 0.99, "64, for the larger cell's form and saddle": 1.0}, "structures": {"about": "The cells are the host's r²SCAN ones. The atoms are those within 4.5 Å of the guest, in Å from it, as r²SCAN relaxed them. The saddle needn't lie beside the lowest form.", "space_group": "F-43m (216)", "conventional_cell_ang": [[5.907, 0.0, 0.0], [0.0, 5.907, 0.0], [0.0, 0.0, 5.907]], "supercell_ang": [[0.0, -17.722, 0.0], [-17.722, 0.0, 0.0], [0.0, 0.0, -17.722]], "lowest_form": ["Mo 0.00 0.00 0.00", "P 1.50 -1.49 -1.47", "P -1.49 1.50 -1.47", "P -1.49 -1.48 1.51", "P 1.49 1.49 1.51", "In 0.00 0.01 -3.04", "In 0.00 -3.06 0.02", "In -3.06 0.01 0.02", "In 3.06 0.00 0.02", "In 0.01 3.07 0.02", "In 0.00 0.01 3.08"], "highest_saddle": ["Mo 0.00 0.00 0.00", "P -0.16 2.62 0.18", "P -0.16 -0.22 -2.66", "P 2.67 -0.22 0.18", "In 1.59 1.51 -1.57", "In -1.81 1.27 1.83", "In -1.79 -1.87 -1.30", "In 1.31 -1.87 1.81", "P -3.15 -0.28 0.24", "P -0.22 -0.28 3.17", "P -0.21 -3.24 0.23"]}, "notes_on_the_results": {"doubts": ["The test that the top is a first-order saddle didn't settle."]}, "warnings_in_any_run_including_those_set_aside": {"cutoff_below_recommended": "The cutoff of 420 eV is below the recommended 500 eV.", "changed_orbitals": "An atom's p, d or f electrons moved to other orbitals or atoms between two SCF runs.", "changed_spin": "The magnetic moment of an atom or the cell changed by 0.4 Bohr magnetons between two SCF runs.", "neb_electronic_states": "The barrier may be based on energies from two different electronic states.", "barrier_in_doubt": "Irregular forces or failed SCFs left it unclear whether the highest-energy image is a first-order saddle point.", "neb_end_point": "The last end point is at least 0.392 eV higher than another geometry on the same side of the energy maximum, so the barrier from this end point is underestimated."}, "run_times": ["a first look at one charge, with several r²SCAN relaxations side by side, in our DFT code (65 atoms): 3,489 s on 16 vCPUs (Intel Xeon).", "a stretch of the search, which is many r²SCAN relaxations and elastic bands, in our DFT code, 21 runs (65 atoms): 1,636 to 8,597 s each on 16 vCPUs (AMD EPYC, Intel Xeon).", "r²SCAN single point, in our DFT code, 10 runs (65 atoms): 48 to 209 s each on 16 vCPUs (AMD EPYC).", "a stretch of the search, which is many r²SCAN relaxations and elastic bands, in our DFT code (217 atoms): 3,743 s on 32 vCPUs (Intel Xeon).", "r²SCAN single point, at the higher cutoff and on the finer mesh, in our DFT code, 2 runs (217 atoms): 446 to 469 s each on 32 vCPUs (AMD EPYC).", "relaxations in r²SCAN and then in HSE06, in our DFT code (65 atoms): 583 s on 16 vCPUs (AMD EPYC).", "elastic bands in r²SCAN and then in HSE06, with their ends' relaxations, in our DFT code (65 atoms): 1,529 s on 32 vCPUs (AMD EPYC).", "HSE06 single point, in our DFT code (65 atoms): 481 s on 16 vCPUs (AMD EPYC)."]}